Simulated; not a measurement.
{"formula": "Y3BeCrS7", "space_group": "P6_3", "property": "magnetic ground state among collinear orders", "method": {"name": "r²SCAN", "program": "dft", "known_error": "On insulators without a U in our tests, it told rightly whether a magnet has a net moment or is an antiferromagnet in 124 of 135, missed measured ordered moments by 0.4 μB on average, and gave an order to 9 of 22 that really have none. Its competing phases and elements may have used one too. Put on one zero, their energies agreed within 0.13 meV per atom in nine of ten, but about one magnetic run in fifty ended in another state."}, "notes": ["The moments are spins alone, and a site's is that within a sphere whose radius is about 0.4 of its atom's shortest bond."], "caution": "Some of these results are doubtful; see the notes after them.", "values": {"magnetic_order": "antiferromagnetic", "kind_of_order_is_decided_in_this_method": true, "net_moment_μB_per_formula_unit": 0.0, "site_moments_μB": {"Cr": [2.63, -2.63]}, "list_of_orders": [{"order": "the ground state's order (spins opposed in all of the Cr–Cr pairs at 3.02 Å and none at 9.58 Å)", "energy_meV_per_magnetic_atom": -65}, {"order": "spins opposed in all of the Cr–Cr pairs at 3.02 Å and 2/3 at 9.58 Å", "energy_meV_per_magnetic_atom": -65}, {"order": "spins opposed in half of the Cr–Cr pairs at 3.02 Å and 2/3 at 9.58 Å", "energy_meV_per_magnetic_atom": -36}, {"order": "spins opposed in half of the Cr–Cr pairs at 3.02 Å and none at 9.58 Å", "energy_meV_per_magnetic_atom": -35}, {"order": "parallel spins", "energy_meV_per_magnetic_atom": 0}]}, "structure": {"cell": {"a": 9.592, "c": 6.021}, "sites": [["Y", "6c", 0.1534, 0.3952, 0], ["Be", "2b", "1/3", "2/3", 0.4135], ["Cr", "2a", 0, 0, 0.3311], ["S", "2b", "1/3", "2/3", 0.7634], ["S", "6c", 0.0957, 0.2266, 0.5875], ["S", "6c", 0.1017, 0.5806, 0.279]], "relaxed_in": "r²SCAN", "starting_structure": "a calculated one from the Materials Project"}, "ground_state": {"method": "r²SCAN", "program": "dft", "energy_above_hull_meV_per_atom": 48}, "notes_on_the_results": {"notes": ["By their coarse meshes of k-points, the list's energies can be several meV off.", "Spins are opposed in all of the Cr–Cr pairs at 3.01 Å. The spins form alternating (001) layers, 3.0 Å apart.", "This is the lowest state found from seven collinear starts. The list's distances and energies, per Cr, are from rougher runs with fewer k-points, on the structure relaxed from parallel spins. With the two compared states relaxed and with the full k-points, this state lies 66 meV per Cr below parallel spins. The list leaves out further states, from +0.2 up.", "Without a U, the gap in r²SCAN of a compound with moments on an open d shell can be several times too narrow."]}}